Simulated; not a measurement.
{"material": "amorphous SiO₂/largely crystalline HfO₂ with an oxide layer of 75% U and 25% Yb", "family": "dipole layers between amorphous silica and largely crystalline hafnia", "design": {"dopant": "U", "codopant": "Yb", "share": 25}, "added_cations_1e14_per_cm2": {"U": 5.44, "Yb": 1.81}, "method": "Learned potentials made this structure. NEP89 quenched the two films, and PET-MAD relaxed them, and then, with every mass set to 25 u, melted the middle of the stack at 5000 K, held it at 3200 K for 4.5 ps, cooled it to 1400 K in 9 ps and then to 100 K, and relaxed it. r²SCAN in VASP at 420 eV (PAW, Γ point, dipole correction) then relaxed it for up to 12 steps, towards 0.12 eV/Å. Atoms tagged 0 stayed where the potentials put them, and those tagged 2 moved as one body. A threshold shift is the vacuum step of a blank, which is the same stack with a layer of HfO₂, less this stack's. The learned potential is poor for open 4f shells, so it melted Lu in place of Yb, and only the DFT relaxation tells the two apart. There Yb is trivalent, with its 4f electrons held in the core, so their levels are left out of the gap. Our DFT code has no PAW file of Eu, Gd or Yb with 4f in the core, so VASP calculated these cells. The undoped ones are our DFT code's.", "check_against_measurements": {"summary": "This method missed its check against measured shifts twice. At first, against the stack with no layer, only three of La, Al, Y, Mg and Sc had the right sign, where four were asked. The blank was brought in after that, and Ti, Ta, Sr and three lanthanides were tried, the last with Y standing in for them in the melt. Differences between layers were then 0.32 V off (root mean square), where 0.25 was allowed and predicting no change gives 0.44. Against the blank, ten of the 11 shifts were too negative, and two of the three measured as positive weren't reproduced. The most negative shift was about twice the largest reported for it, and for the four new elements with negative measured shifts, differences were no better than predicting none. So the check supports a large change's direction, and not its size. Most measured doses are unknown, and two values are inferred from abstracts. The other elements, and the gap, thickness and energy, are unchecked.", "properties": {"threshold shift": {"bar": "missed, with differences between layers 0.32 V off, where 0.25 was allowed and predicting no change gives 0.44, and two of three measured positive shifts not reproduced", "least_change_taken_as_resolved": "0.75 V"}}}, "limits": "There is no silicon channel, gate metal or fixed charge, and the layer was put at the interface by hand. The potentials have no explicit long-range electrostatics. PET-MAD's energies favour large dipoles more than r²SCAN's do, so it probably exaggerates differences between layers. The slab's free faces can set its gap. The melt's height is fixed by an assumed volume for each oxide, which the added thickness mostly repeats.", "zero_of_the_shifts": "The blank only adds HfO₂ to HfO₂, which should shift nothing, yet its vacuum step lies 0.26 ± 0.05 V from that of the stack with no layer, for an unknown cause. So the zero of these shifts is unsure by about that much, and those from the blank were mostly more negative than the measured ones. This layer's mean shift is negative from the blank and positive from the stack with no layer, so the calculation doesn't show which way it moves a threshold.", "cells": 127, "threshold_shift_V": {"mean": -0.079, "standard_error": 0.065}, "added_thickness_angstrom": {"mean": 3.647, "standard_error": 0.022}, "slab_gap_r2SCAN_plus_HSE06_opening_eV": {"mean": 2.61, "standard_error": 0.042}, "energy_per_cation_from_crystalline_oxide_eV": {"mean": 0.291, "standard_error": 0.035}, "single_cells_shifts_V": [-1.14, -1.19, -0.91, -1.2, -0.67, -0.82, -0.03, -1.16, -0.79, 0.51, -0.59, -0.04, 1.22, 1.25, 0.31, -0.4, -0.25, -0.41, 0.94, -0.06, -1.46, -0.48, -0.28, 0.46, 0.67, 1.29, -0.27, -0.76, -1.31, -0.16, 1.32, -1.06, -0.69, -0.73, -0.0, 0.1, -0.43, -0.54, -0.6, -0.19, -0.15, -0.27, -0.19, -0.42, 0.0, -1.11, 1.52, -0.82, 1.24, -0.04, 0.78, -0.03, 0.51, -0.55, -0.84, -0.33, -0.58, -0.75, 1.12, -0.36, -1.07, -0.71, 0.08, 0.52, -0.36, 1.35, -0.31, -1.13, -0.61, 0.53, 0.53, 1.58, 0.79, 0.17, -1.84, -0.56, -0.4, -0.78, -1.03, -0.75, -0.28, -0.13, 0.52, 1.02, -0.82, 0.23, 0.69, -0.22, 0.16, -0.05, 0.81, 1.23, -0.23, 0.03, -0.36, -0.91, -0.01, -0.25, -0.76, 0.87, 0.51, -0.62, 0.39, 0.63, 0.77, 0.49, 0.69, 0.24, 0.51, -0.49, 0.54, -1.05, 0.49, 1.44, -0.57, -0.67, -0.5, 0.93, -0.33, 0.04, -0.06, 0.83, -0.62, 0.03, 0.08, 0.11, 0.49], "report": "Means over 127 cells, each ± its standard error. Learned potentials melted, quenched and relaxed them, and r²SCAN relaxed their middles further.\nLeft out: 1 because the run crashed or passed its time limit.\nThreshold shift from the blank: −0.08 ± 0.06 V. Single cells scatter by 0.73 V, with quartiles of −0.61, −0.19 and +0.51 V.\nThat is a dipole of −0.03 ± 0.02 D for each added cation, counted positive where the hafnia's side is positive.\nFrom the stack with no layer, the shift would be +0.19 ± 0.07 V. The check against measurements didn't settle which zero is better. The two zeros give opposite signs here.\nFormal ionic charges on the same atoms, with no electronic screening, would give −0.52 ± 0.40 V from the blank.\nNo measured shift was compared for U.\nNo measured shift was compared for Yb.\nU: effective coordination number 4.6, with U–O bonds of 2.02 Å. Of its oxygens, 22% also bind Si and 50% Hf. Its depths have a standard deviation of 2.1 Å.\nYb: effective coordination number 5.2, with Yb–O bonds of 2.19 Å. Of its oxygens, 42% also bind Si and 39% Hf. Its depths have a standard deviation of 2.4 Å.\nAgainst the stack with no layer, Si–O–Si bridges change by −2.2 ± 0.2 a cell, and oxygens on just one Si by +4.5 ± 0.4. Against the blank, whose HfO₂ itself opens about two bridges, they change by −0.1 ± 0.2 and +0.4 ± 0.4.\nThickness added to the stack with no layer: +3.65 ± 0.02 Å. The melt was held 3.66 Å taller, by an assumed 50.4 Å³ for each added cation with its oxygen, so this thickness mostly repeats an input.\nGap of the whole slab: 2.61 ± 0.04 eV, against 5.09 in the blank. It is r²SCAN's mean of 1.23 eV, plus the 1.38 eV that HSE06 adds in 4 of the cells.\nIn r²SCAN the highest filled state lies 90% on O, with 40% in the two unmelted outer layers. In r²SCAN the lowest empty state lies 97% on U, with 0% in the two unmelted outer layers. A state's shares are of its weight inside VASP's PAW spheres, and another division would give other shares.\nEnergy to take in a cation from UO₃ (space group 19, relaxed in r²SCAN in VASP) and Yb₂O₃ (space group 206, relaxed in r²SCAN in VASP): +0.29 ± 0.04 eV. It includes what the fast quench leaves in the glass.\nThe learned potential is poor for open 4f shells, so it melted Lu in place of Yb, and only the DFT relaxation tells the two apart. The undoped ones are our DFT code's.\nr²SCAN's root mean square force on the melted atoms was 0.42 eV/Å before it relaxed them. The largest force left in a cell has a median of 0.27 eV/Å, and is at most 1.98.", "run_times": ["melt and quench of 2 cells with the learned potential PET-MAD, 64 runs (173 atoms): 2,969 to 5,810 s each on 4 vCPUs (AMD EPYC, Intel Xeon).", "r²SCAN relaxation in VASP, 127 runs (173 atoms): 1,730 to 6,597 s each on 16 vCPUs (AMD EPYC, Intel Xeon).", "HSE06 single point in VASP, 4 runs (173 atoms): 1,782 to 3,195 s each on 16 vCPUs (AMD EPYC, Intel Xeon).", "r²SCAN relaxation in VASP, with no result as it passed its time limit: 24,004 s on 16 vCPUs (Intel Xeon)."]}